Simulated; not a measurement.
{"material": "amorphous W₆₈Fe₁₆Mo₁₆", "nominal_atomic_percent": {"Fe": 16.0, "Mo": 16.0, "W": 68.0}, "how_its_cells_were_made": "The learned potential PET-OMat-S 1.0 cooled 6 melts of about 100 atoms (starting temperature 2800 to 2900 K) at 22 to 65 K/ps, with its pressure corrected to DFT's, to 45% of their starting temperature, and then to 300 K in a few ps. VASP, in r²SCAN at one k-point, with collinear spin from a ferromagnetic start, then relaxed each glass's atoms and volume at 0 K. So fast a quench leaves more disorder than a real glass has, and the composition may really crystallise or unmix.", "cell": "Number 5 of 6. One cell's values scatter about the glass's.", "atoms_in_the_cell": {"Fe": 16, "Mo": 16, "W": 68}, "structure": {"method": "A learned potential's quench, relaxed in r²SCAN by VASP.", "cubic_cell_side_angstrom": 11.589, "positions_angstrom": {"Fe": [[3.52, 0.02, 10.25], [5.59, 2.12, 1.93], [8.4, 2.7, 4.34], [9.72, 10.24, 5.82], [1.78, 5.02, 8.67], [3.2, 4.2, 3.96], [6.04, 8.54, 7.9], [3.15, 9.32, 3.68], [4.47, 11.43, 3.88], [10.41, 6.04, 2.57], [5.12, 6.47, 11.18], [6.33, 6.43, 4.58], [2.13, 7.21, 7.62], [0.93, 7.47, 3.01], [3.48, 2.15, 2.97], [8.59, 2.73, 8.51]], "Mo": [[8.35, 4.11, 1.94], [2.52, 10.51, 5.84], [1.59, 4.62, 11.26], [11.45, 6.15, 7.17], [9.08, 1.1, 6.77], [3.39, 1.89, 5.6], [7.31, 6.79, 9.79], [6.3, 4.31, 0.21], [6.09, 4.36, 3.34], [2.57, 5.23, 6.17], [0.23, 9.15, 6.8], [7.41, 11.55, 4.78], [3.95, 4.45, 10.3], [1.68, 0.33, 3.58], [7.66, 8.5, 5.55], [10.32, 8.66, 1.84]], "W": [[9.6, 8.42, 10.7], [1.21, 2.93, 7.19], [0.43, 8.34, 9.19], [5.04, 4.57, 5.89], [10.51, 6.13, 9.85], [3.8, 3.46, 7.89], [10.12, 1.87, 0.13], [3.74, 6.65, 3.66], [8.84, 10.05, 3.28], [2.93, 7.11, 1.14], [11.27, 10.27, 11.15], [6.36, 4.25, 8.65], [10.28, 0.83, 4.43], [9.05, 5.13, 7.93], [8.74, 6.37, 0.57], [3.94, 4.55, 1.54], [3.37, 0.73, 7.82], [1.32, 5.09, 2.34], [11.09, 3.73, 9.17], [3.78, 2.25, 0.18], [5.45, 2.03, 9.72], [10.07, 10.39, 8.52], [1.43, 9.65, 1.76], [3.52, 11.55, 1.52], [0.14, 9.89, 4.13], [8.53, 1.31, 2.43], [2.54, 6.96, 10.11], [5.88, 1.99, 4.46], [4.92, 8.71, 10.37], [5.16, 10.47, 6.13], [5.87, 6.66, 1.93], [1.12, 2.76, 4.4], [9.0, 5.4, 4.89], [0.24, 5.28, 4.75], [10.38, 3.31, 6.18], [10.98, 0.05, 1.98], [1.32, 0.5, 0.0], [6.9, 6.37, 7.01], [4.57, 9.12, 1.51], [10.57, 3.28, 3.02], [10.84, 1.18, 9.18], [7.3, 1.83, 0.19], [4.5, 6.4, 8.41], [2.06, 2.33, 9.76], [10.77, 4.49, 0.53], [7.5, 9.55, 9.76], [7.64, 10.56, 7.26], [7.46, 3.64, 6.24], [8.04, 0.59, 9.5], [9.18, 7.97, 7.74], [5.46, 10.95, 8.78], [10.38, 7.74, 4.79], [5.78, 11.22, 11.38], [7.29, 8.78, 0.88], [6.08, 1.61, 7.14], [6.44, 11.22, 2.25], [8.57, 4.11, 10.51], [5.94, 8.94, 3.72], [3.27, 9.28, 8.19], [1.74, 7.71, 5.27], [0.36, 0.44, 6.46], [4.51, 7.73, 5.98], [0.29, 7.28, 0.31], [2.34, 9.52, 10.95], [1.31, 2.57, 1.51], [8.22, 7.27, 3.12], [8.72, 10.9, 0.43], [1.28, 11.05, 8.76]]}}, "density": {"method": "The volume that VASP's r²SCAN gave after the learned potential's quench.", "known_error": "Against 31 measured amorphous metals it was 3% high on average, and its root-mean-square error in a change was 9%.", "g_per_cm3": 15.9}}